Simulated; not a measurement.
{"formula": "PbF4", "space_group": "I4/mmm", "property": "large polarons", "method": {"name": "r²SCAN+rVV10, by Fröhlich's model and Feynman's solution of it, from the band masses, the Born charges and the vibrations at Γ, with the response to a field in r²SCAN", "program": "dft", "known_error": "In our tests on six simple semiconductors and halides, the electrons' coupling lay within 20% of the value that follows from measurements in five (listed by Devreese, arXiv:cond-mat/0004497) and was half of it in CuCl (whose measured phonon we took from memory), and holes, edges of d or f bands and compounds of Pb, Bi or Po weren't tested."}, "notes": ["Spin–orbit coupling is left out. Where an edge is made of the levels of Pb, other than s levels, it can change that carrier's mass severalfold, and the other values change with the mass.", "Masses are in electron masses, at the polar phonons' energy from each band edge, and α is the Fröhlich coupling. The model leaves out short-range forces, which can trap a carrier whatever its α.", "Here k is in the reciprocal vectors of the cell that is given.", "The remaining notes are on the crystal's structure and ground state.", "A real form can lie above another if it is made at high pressure or temperature. DFT can also misrank two forms, as r²SCAN puts rutile above anatase, and hcp Co above bcc.", "The gap of a halide in r²SCAN+rVV10 is typically 25 to 35% too narrow, by our tests."], "caution": "Some of these results are doubtful; see the notes after them.", "values": {"electron_frohlich_coupling": 4.09, "electron_polaron_binding_meV": 153, "electron_polaron_mass_m_e": 1.7, "hole_frohlich_coupling": 11.1, "hole_polaron_binding_meV": null, "hole_polaron_mass_m_e": null, "mean_longitudinal_polar_phonon_meV": 35}, "structure": {"cell": {"a": 4.276, "c": 7.72}, "sites": [["Pb", "2a", 0, 0, 0], ["F", "4c", 0, 0.5, 0], ["F", "4e", 0, 0, 0.2555]], "relaxed_in": "r²SCAN+rVV10", "starting_structure": "a measured one from the Crystallography Open Database"}, "ground_state": {"method": "r²SCAN+rVV10", "program": "dft", "energy_above_hull_meV_per_atom": 33, "magnetic_order": "none"}, "notes_on_the_results": {"notes": ["ε∞ is 2.84 and ε₀ is 10.4, and 1/ε∞ − 1/ε₀, as a mean over directions, is 0.250. The longitudinal polar modes that screen most lie between 24 and 76 meV. One mean stands for them only roughly.", "Electrons, at Γ: the conductivity mass is 0.65, and α uses ⟨√m⟩² = 0.65. Summed over the polar modes, α is 4.09, and with a mean phonon of 35 meV the length √(ħ/2mω) is 12.9 Å. The polaron is bound by 153 meV, and its mass is 1.7.", "Holes, at the zone-boundary point k = (0.5, 0.5, 0): the conductivity mass is 4.0, and α uses ⟨√m⟩² = 4.8. Summed over the polar modes, α is 11.13, and with a mean phonon of 35 meV the length √(ħ/2mω) is 4.7 Å. The polaron is bound by 566 meV, and its mass is 2800. With the band's anisotropy, the coupling is taken to add to the polaron's mass as α = 14.63 would in a round band. By direction and band, the masses run from about 1.8 to 20 or more, so one mass stands for them only roughly. The polaron's binding and mass count as no value, since so strongly coupled a carrier may well trap itself and hop, which a large polaron's model doesn't describe.", "The remaining notes are on the crystal's structure and ground state.", "The crystal lies 33 meV per atom above another structure of this formula, one from OQMD in space group I4_1/amd."]}, "run_times": {"this_property": ["r²SCAN+rVV10 finite-difference Γ-point phonons with their ground state (5 atoms, 200 k-points): 14 s on 16 vCPUs (Intel Xeon).", "r²SCAN DFPT permittivity and Born charges with their ground state (5 atoms, 200 k-points, further k-points of its own for the field's response): 17 s on 4 vCPUs (AMD EPYC).", "r²SCAN+rVV10 single point with band energies, 2 runs (5 atoms, 128 k-points): 5 s (bands at 49 k-points) and 5 s (bands at 42 k-points) on 4 vCPUs (Intel Xeon).", "Together these used 5.5 vCPU-minutes."]}}